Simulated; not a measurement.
{"formula": "CsMnZr6I14", "space_group": "Cmce", "property": "effective masses", "method": {"name": "r²SCAN+rVV10 without spin–orbit coupling or phonons, as the bare bands' conductivity masses, averaged over each edge's carriers at 300 K", "program": "The DFT code and BoltzTraP2 26.3.1"}, "notes": ["A carrier's mass is the harmonic mean over directions.", "The distance to the next band is the least at one k-point, among the states within 0.1 eV of the edge.", "A density-of-states mass gives the effective density of states at 300 K, and can lie under the conductivity mass where a band isn't parabolic.", "Spin–orbit coupling on its heavy atoms can change the masses markedly.", "Coordinates of k are in the reciprocal axes of the conventional cell.", "The remaining notes are on the crystal's structure and ground state.", "The gap of a halide in r²SCAN+rVV10 is typically 25 to 35% too narrow, by our tests."], "caution": "Some of these results are doubtful; see the notes after them.", "structure": {"cell": {"a": 16.135, "b": 14.437, "c": 13.162}, "sites": [["Cs", "4a", 0, 0, 0], ["Mn", "4b", 0.5, 0, 0], ["Zr", "8f", 0, 0.14, 0.3967], ["Zr", "16g", 0.1103, 0.0677, 0.6111], ["I", "8d", 0.2471, 0, 0], ["I", "8e", 0.25, 0.3459, 0.25], ["I", "8f", 0, 0.1606, 0.7603], ["I", "16g", 0.1253, 0.0886, 0.2484], ["I", "16g", 0.1257, 0.2456, 0.5052]], "relaxed_in": "r²SCAN+rVV10", "starting_structure": "a measured one from the Crystallography Open Database"}, "values": {"electron_mass_mₑ": 4.1, "electron_masses_by_direction_mₑ": {"along a": 3.6, "along b": 3.9, "along c": 5.0}, "electron_density_of_states_mass_mₑ": 3.0, "effective_density_of_conduction_states_at_300_K_per_cm3": 1.3e+20, "conduction_bottom_at": "zone-boundary point k = (1, 0, 0)", "distance_to_the_next_conduction_band_eV": 0.0, "hole_mass_mₑ": 15, "hole_masses_by_direction_mₑ": {"along c": 10, "along b": 15, "along a": 26}, "hole_density_of_states_mass_mₑ": 6.7, "effective_density_of_valence_states_at_300_K_per_cm3": 4.3e+20, "valence_top_at": "Γ", "distance_to_the_next_valence_band_eV": 0.0}, "ground_state": {"method": "r²SCAN+rVV10", "program": "dft", "energy_above_hull_meV_per_atom": 0, "magnetic_order": "none"}, "notes_on_the_results": {"on_the_method": {"known_error": "We have no test on bands as narrow as its electrons' and holes', whose masses depend strongly on the functional, and whose real carriers often hop as small polarons."}}, "run_times": {"this_property": ["r²SCAN+rVV10 single point with band energies, 6 runs (44 atoms, 8 k-points): from 21 s (bands at 12 k-points) to 12 min (bands at 320 k-points) on 16 vCPUs, summing to 20 min.", "BoltzTraP2, band interpolation and Boltzmann transport (44 atoms, 9 bands, 119 irreducible k-points): 3 s on 4 vCPUs (AMD EPYC).", "Together these used 5.4 vCPU-hours."]}}